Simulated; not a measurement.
{"material": "amorphous Al₀.₇Ti₀.₃O₁.₆₅ on 4H-SiC", "family": "amorphous insulators on GaN and silicon carbide", "design": {"channel": "4H-SiC", "host": "Al", "guest": "Ti", "share": 0.3, "nitrogen": 0}, "what": "one cell of amorphous Al₀.₇Ti₀.₃O₁.₆₅", "formula": "Al30Ti13O71", "method": "Quenched from the melt with the learned potential PET-MAD, which also gave the vibrations, and relaxed with its cell in r²SCAN (our DFT code). The gap with vibrations is from one snapshot, so its difference from the gap at rest is noisy. A gap is at Γ. It passes over one filled level for every 20 anions, and up to as many empty ones that are spread over fewer than ten atoms. The optical permittivity is from r²SCAN in VASP.", "check_against_measurements": {"summary": "Barriers for holes were compared with 18 photoemission values from three groups, mostly of simple oxides on GaN. A change of insulator within one group's values was 0.63 eV off, against 1.03 eV for predicting no change, but among the metal oxides alone it was hardly better than predicting no change. Barriers for electrons failed the same check (1.6 eV off, no better than no change), and oxynitrides, the interface's own dipole and the other properties are unchecked.", "properties": {"barrier for holes": {"bar": "missed, with an error in a change of 0.63 eV, where 0.5 was allowed and predicting no change gives 1.03", "least_change_taken_as_resolved": "0.65 eV"}}, "failed": {"barrier for electrons": "an error in a change of 1.63 eV, against a bar of 0.50 and 1.60 for predicting no change"}}, "known_limit": "Against 12 measured cases on GaN and SiC, ten of this method's conduction edges were within about 0.8 eV, as often high as low. MgO's was about 3 eV too low, and that of an oxide of Al and Ti 1.5 eV too high. So a change in the barrier for electrons between insulators was no better than predicting none.", "caveats": ["By our own rule, a cell is partly crystallised if its cations' strongest Bragg peak is over half a perfect crystal's. Glassy ones have 0.15 to 0.4 of it, and some lie between.", "The hybrid's gaps of these glasses can miss those of real films by about 2 eV either way. Silica's is 9.9 eV against a measured 8.9 (Afanas'ev and Stesmans, 2000), and MgO's barriers on GaN are 2.3 eV for holes and 0.1 for electrons, against a measured 1.2 and 2.8 (Supardan and colleagues, 2019)."], "quench_ps": 14.1, "partly_crystallised": false, "density_g_cm3": 3.136, "optical_permittivity_zz": 3.338, "gap_ev": {"r2scan": 3.48, "hse06": 4.801, "dielectric_dependent_pbe0": 6.091, "dielectric_dependent_pbe0_with_vibrations": 6.02}, "cations": {"Al": {"anions_around": 4.567, "median_bond_angstrom": 1.807}, "Ti": {"anions_around": 5.385, "median_bond_angstrom": 1.944}}, "largest_force_left_ev_angstrom": 0.042, "structure_from_learned_potential": {"lattice_angstrom": [[11.114, 0.0, 0.0], [0.0, 11.114, 0.0], [0.0, 0.0, 11.114]], "sites_fractional": [["Al", 0.8162, 0.5365, 0.2026], ["O", 0.1042, 0.3097, 0.6554], ["O", 0.9429, 0.4538, 0.1574], ["O", 0.3891, 0.2942, 0.9876], ["O", 0.0484, 0.593, 0.3582], ["O", 0.6782, 0.8731, 0.6086], ["Al", 0.2086, 0.6267, 0.3083], ["Al", 0.9164, 0.6219, 0.4471], ["O", 0.9835, 0.2112, 0.8201], ["Ti", 0.0481, 0.4356, 0.2897], ["O", 0.0281, 0.4636, 0.7915], ["O", 0.6063, 0.3486, 0.9855], ["Ti", 0.3519, 0.8244, 0.4756], ["Ti", 0.8588, 0.8209, 0.5995], ["O", 0.5186, 0.7997, 0.453], ["O", 0.5196, 0.4638, 0.785], ["O", 0.6495, 0.1198, 0.5908], ["Ti", 0.5819, 0.9708, 0.5144], ["O", 0.7304, 0.2732, 0.777], ["O", 0.3981, 0.1684, 0.4058], ["Al", 0.5668, 0.7196, 0.9575], ["Al", 0.106, 0.3176, 0.8294], ["O", 0.9055, 0.5307, 0.5867], ["O", 0.7356, 0.0066, 0.1239], ["Al", 0.0274, 0.1295, 0.2929], ["Al", 0.5796, 0.4634, 0.0874], ["O", 0.514, 0.3781, 0.3476], ["O", 0.867, 0.3621, 0.9605], ["O", 0.0992, 0.0001, 0.7646], ["O", 0.1653, 0.7507, 0.2132], ["O", 0.7251, 0.247, 0.3655], ["O", 0.689, 0.4447, 0.1978], ["O", 0.419, 0.975, 0.541], ["O", 0.1139, 0.1334, 0.4266], ["Al", 0.1821, 0.9055, 0.2275], ["Al", 0.758, 0.5001, 0.628], ["O", 0.6471, 0.611, 0.6031], ["O", 0.0408, 0.3782, 0.4543], ["O", 0.8255, 0.7852, 0.7577], ["Al", 0.2379, 0.0892, 0.7701], ["Al", 0.6368, 0.6901, 0.4617], ["O", 0.6919, 0.8259, 0.9611], ["Ti", 0.2872, 0.0798, 0.4681], ["O", 0.2694, 0.9329, 0.367], ["O", 0.1404, 0.722, 0.7737], ["O", 0.6207, 0.5865, 0.0041], ["Al", 0.5325, 0.2044, 0.0147], ["Al", 0.4458, 0.526, 0.3009], ["O", 0.3172, 0.4997, 0.4001], ["O", 0.3654, 0.6622, 0.2452], ["Al", 0.8366, 0.2054, 0.9047], ["Al", 0.6718, 0.4206, 0.3652], ["Al", 0.7509, 0.2315, 0.5246], ["Ti", 0.3144, 0.4973, 0.5607], ["O", 0.3036, 0.9577, 0.8473], ["Al", 0.6502, 0.9889, 0.9855], ["O", 0.4017, 0.6225, 0.6152], ["O", 0.5604, 0.7264, 0.7976], ["Al", 0.194, 0.8703, 0.7656], ["Al", 0.6746, 0.8389, 0.7707], ["Al", 0.148, 0.7117, 0.5883], ["O", 0.2237, 0.6543, 0.9991], ["Al", 0.8964, 0.4917, 0.8762], ["O", 0.7634, 0.502, 0.7891], ["O", 0.0413, 0.2702, 0.2268], ["O", 0.2824, 0.9067, 0.1059], ["O", 0.5627, 0.1926, 0.1816], ["O", 0.8209, 0.0585, 0.8019], ["O", 0.6799, 0.1441, 0.9488], ["O", 0.793, 0.7317, 0.4579], ["O", 0.1609, 0.5517, 0.6047], ["O", 0.259, 0.4686, 0.8421], ["O", 0.4947, 0.0378, 0.0156], ["O", 0.2424, 0.2304, 0.8283], ["O", 0.2453, 0.8402, 0.6185], ["O", 0.3586, 0.3634, 0.64], ["Al", 0.0501, 0.239, 0.5261], ["O", 0.6033, 0.9735, 0.817], ["Ti", 0.6298, 0.1344, 0.766], ["Ti", 0.1421, 0.5937, 0.8819], ["Ti", 0.8568, 0.7522, 0.0036], ["O", 0.3106, 0.2592, 0.2052], ["O", 0.8739, 0.0868, 0.2758], ["O", 0.5877, 0.5791, 0.3642], ["Ti", 0.3718, 0.3481, 0.8046], ["O", 0.1866, 0.4818, 0.2138], ["O", 0.8233, 0.6813, 0.1414], ["O", 0.9307, 0.8858, 0.036], ["O", 0.9021, 0.1949, 0.5736], ["O", 0.0651, 0.0061, 0.2027], ["O", 0.8256, 0.5155, 0.3604], ["O", 0.7053, 0.384, 0.5372], ["Al", 0.3808, 0.9355, 0.9883], ["Al", 0.9792, 0.3113, 0.0768], ["O", 0.2356, 0.7096, 0.4485], ["O", 0.6354, 0.0093, 0.367], ["Ti", 0.9478, 0.0799, 0.7138], ["O", 0.4348, 0.7832, 0.011], ["Al", 0.4507, 0.2512, 0.2839], ["O", 0.4312, 0.4646, 0.1454], ["Al", 0.3049, 0.7372, 0.1146], ["Al", 0.5267, 0.6025, 0.7069], ["Ti", 0.2843, 0.3667, 0.0964], ["Al", 0.652, 0.3977, 0.8447], ["O", 0.1201, 0.3467, 0.999], ["O", 0.9168, 0.1598, 0.0437], ["O", 0.9984, 0.7364, 0.5474], ["O", 0.2573, 0.1146, 0.6189], ["Al", 0.905, 0.0192, 0.1238], ["O", 0.4932, 0.2097, 0.7995], ["O", 0.959, 0.6256, 0.937], ["Ti", 0.7024, 0.1119, 0.2609], ["Al", 0.0398, 0.4511, 0.6173], ["O", 0.9232, 0.9639, 0.5917]]}, "structure_after_r2scan": {"lattice_angstrom": [[10.946, 0.164, -0.28], [0.164, 11.168, 0.225], [-0.28, 0.225, 11.137]], "sites_fractional": [["Al", 0.8091, 0.536, 0.1949], ["O", 0.0958, 0.3029, 0.663], ["O", 0.9363, 0.4523, 0.1529], ["O", 0.3843, 0.2836, 0.9998], ["O", 0.0431, 0.5954, 0.3525], ["O", 0.6725, 0.8786, 0.6092], ["Al", 0.2033, 0.6286, 0.3061], ["Al", 0.9105, 0.624, 0.4416], ["O", 0.9772, 0.2078, 0.8267], ["Ti", 0.0468, 0.438, 0.2896], ["O", 0.0324, 0.4611, 0.7947], ["O", 0.5978, 0.3454, 0.984], ["Ti", 0.3547, 0.8134, 0.484], ["Ti", 0.8508, 0.8168, 0.6026], ["O", 0.5135, 0.8006, 0.4394], ["O", 0.5215, 0.4693, 0.7812], ["O", 0.6456, 0.1251, 0.5901], ["Ti", 0.578, 0.9834, 0.5113], ["O", 0.7225, 0.2779, 0.779], ["O", 0.4322, 0.1342, 0.4092], ["Al", 0.5689, 0.7181, 0.955], ["Al", 0.0991, 0.3087, 0.8362], ["O", 0.9035, 0.5274, 0.5818], ["O", 0.7415, 0.0013, 0.1273], ["Al", 0.0356, 0.1272, 0.2972], ["Al", 0.5696, 0.4587, 0.0818], ["O", 0.5132, 0.369, 0.346], ["O", 0.86, 0.364, 0.9572], ["O", 0.1088, 0.0178, 0.7505], ["O", 0.1619, 0.757, 0.2094], ["O", 0.7276, 0.2421, 0.3629], ["O", 0.6833, 0.443, 0.1955], ["O", 0.42, 0.956, 0.5584], ["O", 0.1217, 0.1308, 0.4356], ["Al", 0.1909, 0.9069, 0.2279], ["Al", 0.7567, 0.4958, 0.6238], ["O", 0.6434, 0.6103, 0.5971], ["O", 0.0502, 0.3809, 0.4569], ["O", 0.8238, 0.7826, 0.7644], ["Al", 0.2526, 0.0992, 0.7669], ["Al", 0.6289, 0.6866, 0.4507], ["O", 0.6924, 0.8253, 0.9598], ["Ti", 0.3012, 0.0721, 0.4754], ["O", 0.274, 0.93, 0.3704], ["O", 0.1385, 0.7329, 0.7702], ["O", 0.619, 0.5766, 0.9936], ["Al", 0.5325, 0.1993, 0.0171], ["Al", 0.4397, 0.5164, 0.297], ["O", 0.3154, 0.4968, 0.3995], ["O", 0.361, 0.6562, 0.2451], ["Al", 0.8341, 0.2033, 0.905], ["Al", 0.6717, 0.4196, 0.3611], ["Al", 0.7486, 0.2292, 0.5214], ["Ti", 0.3105, 0.5193, 0.5557], ["O", 0.3093, 0.9582, 0.8446], ["Al", 0.6533, 0.9867, 0.9865], ["O", 0.4014, 0.6455, 0.6095], ["O", 0.5604, 0.7315, 0.7946], ["Al", 0.1956, 0.8794, 0.7573], ["Al", 0.6719, 0.8449, 0.7717], ["Al", 0.1416, 0.7185, 0.5877], ["O", 0.2209, 0.6632, 0.9984], ["Al", 0.9014, 0.4934, 0.8753], ["O", 0.7653, 0.5048, 0.7838], ["O", 0.0397, 0.2706, 0.2339], ["O", 0.288, 0.9069, 0.107], ["O", 0.5655, 0.1857, 0.1829], ["O", 0.8191, 0.0598, 0.8039], ["O", 0.6788, 0.1422, 0.9482], ["O", 0.7825, 0.7324, 0.4533], ["O", 0.1571, 0.5578, 0.6129], ["O", 0.2673, 0.477, 0.8588], ["O", 0.4979, 0.0339, 0.0168], ["O", 0.2449, 0.2356, 0.8305], ["O", 0.2323, 0.8488, 0.6101], ["O", 0.3458, 0.3848, 0.6456], ["Al", 0.0551, 0.2389, 0.5276], ["O", 0.6014, 0.9796, 0.8147], ["Ti", 0.6236, 0.1411, 0.7656], ["Ti", 0.143, 0.601, 0.8802], ["Ti", 0.8652, 0.7554, 0.9958], ["O", 0.3107, 0.2569, 0.2197], ["O", 0.8831, 0.0797, 0.282], ["O", 0.5824, 0.5718, 0.3607], ["Ti", 0.3721, 0.3585, 0.8086], ["O", 0.1801, 0.4831, 0.2123], ["O", 0.8228, 0.679, 0.1277], ["O", 0.9345, 0.8875, 0.0361], ["O", 0.9043, 0.191, 0.5705], ["O", 0.0736, 0.0124, 0.2016], ["O", 0.824, 0.5169, 0.3535], ["O", 0.7074, 0.3825, 0.5309], ["Al", 0.3844, 0.9331, 0.9905], ["Al", 0.9748, 0.3095, 0.0814], ["O", 0.2307, 0.7031, 0.4516], ["O", 0.6507, 0.0017, 0.3706], ["Ti", 0.9435, 0.0831, 0.7139], ["O", 0.438, 0.7793, 0.0131], ["Al", 0.4594, 0.2376, 0.29], ["O", 0.423, 0.464, 0.1398], ["Al", 0.3036, 0.7385, 0.1143], ["Al", 0.5307, 0.6103, 0.7045], ["Ti", 0.2811, 0.3592, 0.0983], ["Al", 0.6591, 0.4055, 0.8535], ["O", 0.1163, 0.3368, 0.0042], ["O", 0.9137, 0.1608, 0.0501], ["O", 0.9889, 0.7365, 0.5412], ["O", 0.2853, 0.1282, 0.6188], ["Al", 0.9105, 0.0163, 0.128], ["O", 0.4835, 0.2124, 0.8], ["O", 0.9663, 0.6243, 0.9338], ["Ti", 0.7116, 0.1049, 0.2637], ["Al", 0.0435, 0.4499, 0.6194], ["O", 0.916, 0.9568, 0.6054]]}, "run_times": ["r²SCAN and HSE06 on the channel's crystal in our DFT code (8 atoms): 8 s on 16 vCPUs (Intel Xeon).", "melt, quench and vibrations of the glass with PET-MAD, 6 runs (114 atoms): 2,612 to 3,048 s each on 4 vCPUs (AMD EPYC).", "r²SCAN relaxation of the glass in our DFT code, 6 runs (114 atoms): 104 to 600 s each on 16 vCPUs (AMD EPYC, Intel Xeon).", "levels of the glass in our DFT code, once with HSE06 and twice with dielectric-dependent PBE0, 6 runs (114 atoms): 201 to 953 s each on 16 vCPUs (AMD EPYC).", "melt and quench of the insulator on the channel with PET-MAD, 10 runs (286 atoms): 925 to 2,164 s each on 16 vCPUs (AMD EPYC, Intel Xeon).", "r²SCAN relaxation of the stack in our DFT code, 10 runs (382 atoms): 219 to 510 s each on 16 vCPUs (Intel Xeon)."]}